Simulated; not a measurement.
{"material": "amorphous Bi₅₇Si₃₁Zn₁₂ oxide", "family": "optical oxide films and glasses", "design": {"base": "Bi", "second": "Zn", "second_percent": 12, "third": "Si", "third_percent": 31, "fourth": null, "fourth_percent": 0}, "nominal_atomic_percent": {"Bi": 21.97, "O": 61.46, "Si": 11.95, "Zn": 4.62}, "method": "The learned potential PET-MAD-S 1.6 cooled 6 melts of about 100 atoms (starting temperature 3500 to 4300 K) at 77 to 94 K/ps, with its pressure corrected to DFT's, to 45% of their starting temperature, and then to 300 K in a few ps. r²SCAN+rVV10 then relaxed each glass's atoms and volume at 0 K. Springs kept the hot anions from pairing. So fast a quench leaves more disorder than a real glass has, and the composition may really crystallise or unmix. VASP then calculated the cells in r²SCAN+rVV10 at one k-point, without spin. A cell counts as relaxed if no force is over 0.15 eV/Å. A learned potential proposes how the ions follow a strain or a field, and directions in which it slides are pinned. That can leave one cell's modulus a fifth too high. The moduli are Voigt's averages, an upper bound. Neighbours are counted within 1.32 times the cation's usual distance to its three nearest anions, and their means are over the cations. The mean bond length averages each kind of bond's median. The formation energy is from the elements' crystals and molecules, whose runs had their own cutoff and k-meshes, with no correction. The electrons' responses are plain r²SCAN's. ε∞ and the Born charges are from our DFT code, by perturbation theory on a 3×3×3 mesh, and the ions' part of κ from its r²SCAN+rVV10 forces at one k-point. For the charges and the ions' part, our DFT code first relaxed each cell's atoms and volume again, in r²SCAN+rVV10. ε∞, the other values and any relaxed structure shown are of the cells as VASP had relaxed them. The spectrum is VASP's, of independent electrons on a 2×2×2 mesh, with the empty bands raised by HSE06's shift. Tauc's line is fitted where α is 30,000 to 200,000 per cm, and no gap is given where it ends well below the cells' lowest transitions. The index is at 633 nm, from our DFT code's ε∞, with that spectrum's dispersion.", "check_against_measurements": {"summary": "Against measurements on dense films and bulk glasses of oxides and oxynitrides, this method's mean error, and its root-mean-square error in a change, were: density 1% low and 5% (45 cases); Young's modulus 18% low and 21% (29 cases); index 1% high and 3% (34 cases); dielectric constant κ 3% low and 37% (76 cases); Tauc gap 13% low and 23% (31 cases, and 1 with no value). Over amorphous materials of all sorts, they were 1% high and 2% for 50 bond lengths, and 1% high and 13% for 53 coordination numbers. No formation energy or thermal conductivity was compared. Those cases had ε∞, the Born charges and the forces from VASP, so the index and κ with our DFT code's haven't been compared with measurements.", "properties": {"density": {"bar": "met", "least_change_taken_as_resolved": "12%"}, "Young's modulus": {"bar": "missed, with an error in a change of 21% (23% among films), against a bar of 11% and 64% for predicting no change", "least_change_taken_as_resolved": "26%"}, "refractive index": {"bar": "missed, with an error in a change of 4.1% among films, against a bar of 3.5% and 19% for predicting no change", "least_change_taken_as_resolved": "7%"}, "dielectric constant κ": {"bar": "missed, with an error in a change of 37% (45% among films), against a bar of 15% and 90% for predicting no change", "least_change_taken_as_resolved": "57%"}, "Tauc gap": {"bar": "missed, with an error in a change of 23%, against a bar of 9% and 39% for predicting no change", "least_change_taken_as_resolved": "26%"}, "mean bond length": {"bar": "missed, with an error in a change of 2.7% among films, against a bar of 2% and 22% for predicting no change", "least_change_taken_as_resolved": "4%"}, "mean coordination number": {"bar": "missed, with an error in a change of 13% (15% among films), against a bar of 10% and 69% for predicting no change", "least_change_taken_as_resolved": "17%"}}}, "density_g_per_cm3": {"mean": 6.615, "standard_error": 0.086, "cells": 6}, "youngs_modulus_gpa": {"mean": 57.115, "standard_error": 2.323, "cells": 6}, "refractive_index": {"mean": 2.08, "standard_error": 0.023, "cells": 4}, "static_dielectric_constant": {"mean": 17.344, "standard_error": 0.576, "cells": 4}, "tauc_gap_ev": {"mean": 3.652, "standard_error": 0.049, "cells": 4}, "mean_coordination": {"mean": 4.806, "standard_error": 0.059, "cells": 6}, "mean_bond_length_angstrom": {"mean": 2.102, "standard_error": 0.007, "cells": 6}, "formation_energy_ev_per_atom": {"mean": -1.944, "standard_error": 0.008, "cells": 6}, "reuss_lower_bound_on_youngs_modulus_gpa": 50.931, "neighbours": {"Bi": {"O": {"number": 5.356, "median_distance_angstrom": 2.313}}, "O": {"Bi": {"number": 1.911, "median_distance_angstrom": 2.313}, "Si": {"number": 0.781, "median_distance_angstrom": 1.633}, "Zn": {"number": 0.322, "median_distance_angstrom": 1.992}}, "Si": {"O": {"number": 4.014, "median_distance_angstrom": 1.633}}, "Zn": {"O": {"number": 4.25, "median_distance_angstrom": 1.992}}}, "spectrum": {"note": "Near and below the gap it includes the defect states that so fast a quench leaves.", "photon_energy_ev": [2.7, 3.2, 3.7, 4.2, 4.7, 5.2, 5.7, 6.2, 6.7], "epsilon_2": [0.0, 0.0, 0.065, 0.51, 1.485, 2.706, 3.772, 4.669, 4.98]}, "notes_on_the_results": {"remarks": ["HSE06's highest filled and lowest empty levels at Γ, which may be a defect's, lie 3.97, 3.46, 3.57, 3.82 eV apart in the cells. It puts the six levels on each side of the gap 0.79 eV further apart, on average, than r²SCAN does.", "Tauc's line is fitted to the cells' mean r²SCAN spectrum of independent electrons, raised by that much, where α is 30,000 to 200,000 cm⁻¹. α first reaches 10,000 cm⁻¹ at 3.90 eV and 100,000 cm⁻¹ at 4.50 eV.", "The cells' own indices are 2.026, 2.083, 2.136, 2.072, and those cells' mean density is 6.575 g/cm³."]}, "run_times": ["r²SCAN response to a field in our DFT code, 8 runs (99 to 101 atoms): 29 to 48 s each on one H100.", "r²SCAN+rVV10 relaxation in our DFT code, 4 runs (99 to 101 atoms): 80 to 158 s each on 8 vCPUs (AMD EPYC, Intel Xeon).", "r²SCAN+rVV10 force constants in our DFT code, along moves proposed by the learned potential PET-MAD-S 1.6, 4 runs (99 to 101 atoms): 172 to 301 s each on 8 vCPUs (AMD EPYC, Intel Xeon)."]}